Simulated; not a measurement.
{"formula": "NaCaAlH6", "space_group": "F-43m", "property": "electric field gradients and quadrupole couplings", "method": {"name": "r²SCAN", "program": "dft", "known_error": "In our tests on 74 crystals, 83 quadrupole couplings of various elements lay typically 10% from the measured ones, and within 25% four times in five, though small ones can be far off."}, "notes": ["The gradients are for atoms at rest. Vzz is the tensor's principal value of largest size. A coupling is the size of eQVzz/h, for the isotope's tabulated quadrupole moment Q (Stone, IAEA, INDC(NDS)-0833, 2021).", "Our tests had no ²H.", "The remaining notes are on the crystal's structure and ground state.", "The gap in r²SCAN is typically 20 to 30% too narrow, by our tests."], "structure": {"cell": {"a": 7.141}, "sites": [["Na", "4a", 0, 0, 0], ["Ca", "4b", 0.5, 0.5, 0.5], ["Al", "4c", 0.25, 0.25, 0.25], ["H", "24g", 0.0088, 0.25, 0.25]], "relaxed_in": "r²SCAN", "starting_structure": "a calculated one, made by putting other elements into a structure from the Materials Project or the Crystallography Open Database and relaxing it with the learned potential PET-OMat"}, "values": {"sites": {"Na": {"Vzz_1e21_V_per_m2": 0.0}, "Ca": {"Vzz_1e21_V_per_m2": 0.0}, "Al": {"Vzz_1e21_V_per_m2": 0.0}, "H": {"Vzz_1e21_V_per_m2": 0.47, "asymmetry": 0.32, "Vzz_axis": "along ⟨100⟩ (towards a neighbouring Al)", "isotope": "2H", "quadrupole_coupling_size_MHz": 0.032, "highest_NQR_line_MHz": 0.027}}}, "ground_state": {"method": "r²SCAN", "program": "dft", "energy_above_hull_meV_per_atom": 20, "magnetic_order": "none"}, "run_times": {"this_property": ["r²SCAN single point with electric field gradients (9 atoms, 432 k-points): 3 s on 4 vCPUs (Intel Xeon)."]}}